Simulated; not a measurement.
{"formula": "WRh2Ir", "space_group": "Ama2", "property": "Bader charges", "method": {"name": "r²SCAN, with Bader's analysis of the density", "program": "our DFT code", "known_error": "In our tests on over 100 crystals, our DFT code's and VASP's mean charges of an element differed by 0.01 e in the median, and by about 0.3 e at most, in perchlorates, where our DFT code's match a calculation with all the electrons."}, "notes": ["A Bader charge is not an oxidation state: in a salt it's usually smaller, and in an alloy it also counts how the atoms share the space.", "Our own script averages the atoms' charges, and gives any maximum of the density on a bond between two like atoms of a non-metal or metalloid to those atoms.", "Electrons between the atoms, as in an electride, count as an atom's unless the density has a maximum there.", "The values leave out spin–orbit coupling."], "structure": {"cell": {"a": 4.363, "b": 9.477, "c": 5.484}, "sites": [["W", "4b", 0.25, 0.1661, 0], ["Rh", "4b", 0.25, 0.1664, 0.4985], ["Rh", "4b", 0.25, 0.4157, 0.7478], ["Ir", "4b", 0.25, 0.4165, 0.2469]], "relaxed_in": "r²SCAN", "starting_structure": "a calculated one from the Open Quantum Materials Database"}, "values": {"mean_charges_e": {"W": 1.2, "Rh": -0.31, "Ir": -0.58}, "mean_basin_volumes_Å3": {"W": 12.7, "Rh": 14.1, "Ir": 15.9}}, "ground_state": {"method": "r²SCAN", "program": "our DFT code", "energy_above_hull_meV_per_atom": 0, "magnetic_order": "none"}, "run_times": {"this_property": ["Our DFT code, r²SCAN single point with Bader charges (8 atoms, 864 k-points): 54 s on 4 vCPUs (AMD EPYC)."]}}